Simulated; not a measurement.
{"formula": "Mn2NiSi", "space_group": "F-43m", "property": "Bader charges", "method": {"name": "r²SCAN, with Bader's analysis of the density", "program": "our DFT code", "known_error": "In our tests on over 100 crystals, our DFT code's and VASP's mean charges of an element differed by 0.01 e in the median, and by about 0.3 e at most, in perchlorates, where our DFT code's match a calculation with all the electrons."}, "notes": ["Sites are numbered by element in the order of the structure's list, and are given only where an element's atoms differ by 0.05 e or more.", "A Bader charge is not an oxidation state: in a salt it's usually smaller, and in an alloy it also counts how the atoms share the space.", "Our own script averages the atoms' charges, and gives any maximum of the density on a bond between two like atoms of a non-metal or metalloid to those atoms.", "Electrons between the atoms, as in an electride, count as an atom's unless the density has a maximum there.", "The remaining notes are on the crystal's structure and ground state.", "r²SCAN can give a metal moments that are too large, or that the real one lacks, and can choose the wrong order.", "r²SCAN's large moments on Mn made several metals' volumes over 5% too large in our tests."], "caution": "The crystal's structure or ground state is in some doubt; see the notes after the results.", "structure": {"cell": {"a": 5.769}, "sites": [["Mn", "4a", 0, 0, 0], ["Mn", "4c", 0.25, 0.25, 0.25], ["Ni", "4b", 0.5, 0.5, 0.5], ["Si", "4d", 0.75, 0.75, 0.75]], "relaxed_in": "r²SCAN", "starting_structure": "a calculated one from the Materials Project"}, "values": {"mean_charges_e": {"Mn": 0.41, "Ni": -0.44, "Si": -0.38}, "charges_of_unlike_sites_e": {"Mn1": 0.28, "Mn2": 0.54}, "mean_basin_volumes_Å3": {"Mn": 10.8, "Ni": 12.1, "Si": 14.3}}, "ground_state": {"method": "r²SCAN", "program": "our DFT code", "energy_above_hull_meV_per_atom": 124, "magnetic_order": "ferrimagnetic"}, "notes_on_the_results": {"notes": ["The remaining notes are on the crystal's structure and ground state.", "Learned potentials relaxed some other structures of this formula and put them higher, and DFT didn't calculate them, so one may still be lower."]}, "run_times": {"this_property": ["Our DFT code, r²SCAN single point with Bader charges (4 atoms, 6,912 k-points, spin-polarised): 92 s on 4 vCPUs (Intel Xeon)."]}}